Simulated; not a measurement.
{"formula": "ZrCoRu2B", "space_group": "P4/mmm", "property": "Mössbauer parameters", "of": {"nucleus": "99Ru"}, "method": {"name": "r²SCAN", "program": "dft", "known_error": "In our tests its isomer shifts missed 11 measured ones by 0.06 mm/s on average, of a range of 1.9."}, "notes": ["The parameters are for atoms at rest. Velocities are for the γ ray of 89.4 keV. The coupling is eQVzz, for the excited level's tabulated quadrupole moment Q of +231 mb (Stone, IAEA, INDC(NDS)-0833, 2021).", "The hyperfine field rests on the calculated magnetic order, leaves out its orbital and dipolar parts, which can be as large, and isn't given as a value. In our tests on two oxides, with parallel spins, it was 0.9 and 2.9 times the measured one.", "The isomer shift is against Ru metal, from the density at the nucleus by a straight line that is fitted to the measured shifts of 11 sites. Four of those are complex ions, which we calculated in salts of our own choice. We haven't compared this nucleus's calculated couplings with measured ones.", "The gradients are those of the magnetic state, whose order, uneven filling of the orbitals or slight distortion can give a site a gradient or an asymmetry that the structure's symmetry forbids.", "Where the asymmetry is near 1, the signs and Vzz's axis say little.", "The remaining notes are on the crystal's structure and ground state.", "r²SCAN puts the magnetic metals Cr, Fe and Co too low in energy beside many of their compounds, so one that has been made can seem unstable, most of all where that element is among its competing phases.", "r²SCAN can give a metal moments that are too large, or that the real one lacks, and can choose the wrong order."], "structure": {"cell": {"a": 4.127, "c": 3.865}, "sites": [["Zr", "1a", 0, 0, 0], ["Co", "1c", 0.5, 0.5, 0], ["Ru", "2e", 0, 0.5, 0.5], ["B", "1d", 0.5, 0.5, 0.5]], "relaxed_in": "r²SCAN", "starting_structure": "a calculated one from the Alexandria database"}, "values": {"sites": {"Ru": {"isomer_shift_mm_per_s": -0.18, "quadrupole_coupling_mm_per_s": -0.68, "Vzz_1e21_V_per_m2": -8.79, "asymmetry": 0.84, "Vzz_axis": "at right angles to c (towards a neighbouring B)", "contact_hyperfine_field_T": null}}}, "ground_state": {"method": "r²SCAN", "program": "dft", "energy_above_hull_meV_per_atom": 49, "magnetic_order": "antiferromagnetic"}, "notes_on_the_results": {"notes": ["At Ru the calculation gives a contact hyperfine field of zero.", "By Löwdin's projections, Ru's d orbitals hold 7.37 electrons, and dxy + dx²−y² − (dxz + dyz)/2 − dz² is +0.27, with z along the axis of Vzz. These counts move charge from anions to cations, so they compare only between sites with like neighbours, and to about 0.03 electron. A positive imbalance makes Vzz more positive, but uneven p orbitals, which aren't counted, often outweigh it."]}, "run_times": {"this_property": ["r²SCAN single point with electric field gradients, 2 runs (10 atoms, spin-polarised): 53 s (1,408 k-points) and 68 s (2,940 k-points) on 16 vCPUs (AMD EPYC).", "r²SCAN single point (10 atoms, 648 k-points, spin-polarised): 1.7 min on 4 vCPUs (AMD EPYC).", "Together these used 39 vCPU-minutes."]}}